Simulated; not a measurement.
{"formula": "Si", "space_group": "Fd-3m", "property": "sound speeds, the Debye temperature, and rough estimates of the thermal conductivity", "method": {"name": "Christoffel's equation for sound, starting from the crystal as relaxed in rVV10", "program": "VASP 6.6.1", "run_in": "rVV10", "by_quantity": ["Debye temperature, longitudinal speed of sound, transverse speed of sound: rVV10, from the elastic constants"], "in_general": "The elastic constants, from strained cells in the ground state's own method, give the speeds and the Debye temperature. Cahill's model gives the conductivity of a glass, and Slack's formula a rough one for the crystal, with no scattering calculated and the anharmonicity guessed from Poisson's ratio. In our test on 51 measured crystals, with r²SCAN's elastic constants, Slack's was typically off by a factor of 2.6, either way. The ground state's own program gives the stresses. Our own scripts fit the elastic constants to them, and apply the published formulas."}, "values": {"longitudinal_sound_speed_of_a_polycrystal_in_km/s": 8.69, "shear_sound_speed_of_a_polycrystal_in_km/s": 5.3, "Debye_mean_of_the_sound_speeds_in_km/s": 5.82, "highest_sound_speed_in_any_direction_in_km/s": 9.1, "lowest_sound_speed_in_any_direction_in_km/s": 4.63, "acoustic_impedance_of_a_polycrystal_in_MRayl": 19.6, "Debye_temperature_from_the_elastic_constants_in_K": 632, "least_lattice_thermal_conductivity_at_300_K_by_Cahill's_model_in_W/(m_K)": 1.12, "lattice_thermal_conductivity_at_300_K_by_Slack's_formula_in_W/(m_K)": 78.9}, "structure": {"origin_choice": 2, "cell": {"a": 5.49}, "sites": [["Si", "8a", 0.125, 0.125, 0.125]], "relaxed_in": "rVV10", "starting_structure": "a measured one from the Crystallography Open Database"}, "notes_on_the_results": {"notes": ["Sound, from the elastic constants by VASP's rVV10: in a polycrystal 8.69 km/s lengthwise and 5.30 in shear, from a bulk modulus of 85.9 GPa, a shear modulus of 63.2 GPa and a density of 2.25 g/cm³. Its acoustic impedance is 19.6 MRayl.", "The three waves' speeds in km/s are 8.17, 5.79 and 5.79 along a. Over all directions they range from 4.63 to 9.10.", "Debye temperature: 632 K, from a mean speed of 5.82 km/s, which is over the single crystal's directions and weights the slowest waves most.", "Cahill's model gives 1.12 W/(m K) at 300 K for the conductivity that its lattice would have as a glass, which is roughly the least that it could have.", "Slack's formula gives 79 W/(m K) at 300 K, for 2 atoms in the primitive cell and a Grüneisen parameter of 1.30, which is only guessed from Poisson's ratio, 0.20. No scattering of phonons was calculated."]}, "run_times": {"this_calculation": ["The learned potential PET-OMat, finite-difference Hessian to precondition DFT's relaxation, 2 runs (2 atoms): 9 to 10 s each on 4 vCPUs (AMD EPYC).", "VASP, rVV10 relaxation in a fixed cell for the elastic constants, 2 runs (2 atoms, 11×11×11 k-mesh, 2 steps): 25 to 61 s each on 16 vCPUs (AMD EPYC).", "Together these used 24 vCPU-minutes."]}}